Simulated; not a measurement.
{"formula": "Sc2Te3", "space_group": "Fddd", "property": "doping limits", "method": {"name": "r²SCAN+rVV10 supercells of the charged native defects, at one k-point, corrected for their size, and set against HSE06's band edges, with the energies of some that come near setting a limit from a larger supercell of 120 atoms", "program": "VASP 6.6.1, with our DFT code for the band edges and the permittivity, and pydefect 0.10.1 for the correction", "known_error": "Where two crystals' limits differed by 0.75 eV or more, the one with the lower value had reached the higher measured carrier density in 26 of 26 p-type pairs, mostly against three oxides, and 36 of 47 n-type ones, and in wide gaps the limits can be too hopeful by 0.7 eV or more."}, "notes": ["A limit is the Fermi level at which the first of these native defects costs nothing, and says nothing of whether a dopant dissolves or is shallow.", "The remaining notes are on the crystal's structure and ground state.", "With spin–orbit coupling a gap in r²SCAN+rVV10 is usually too narrow, so it needn't be nearer the real one than the gap without."], "caution": "Some of these results are doubtful; see the notes after them.", "structure": {"origin_choice": 2, "cell": {"a": 8.255, "b": 11.661, "c": 24.681}, "sites": [["Sc", "16g", 0.125, 0.125, 0.0428], ["Sc", "16g", 0.125, 0.125, 0.3746], ["Te", "16e", 0.378, 0.125, 0.125], ["Te", "32h", 0.1247, 0.3749, 0.5419]], "relaxed_in": "r²SCAN+rVV10", "starting_structure": "a measured one from the Crystallography Open Database"}, "values": {"host_band_gap_eV": 0.6, "p_type_limit_above_valence_band_eV": -0.33, "n_type_limit_below_conduction_band_eV": -0.63, "growth_for_these_limits": "the best for each doping"}, "ground_state": {"method": "r²SCAN+rVV10", "program": "our DFT code", "energy_above_hull_meV_per_atom": 0, "magnetic_order": "none"}, "notes_on_the_results": {"notes": ["The limits are from vacancies of Sc and Te; interstitial Sc and Te; the antisites Te on Sc and Sc on Te. Net charges are in brackets, with any spin. With its electrons paired, each is taken at its usual charges, or, if it has none, at growing charges of both signs, up to one that is too great for it, and beyond 4 only as far as its ions' full charges lead. Unpaired electrons are tried where one of those states has a level for them. A listed state needn't be the defect's stable one anywhere in the gap, and at a high charge may include carriers that the host traps beside it. The supercell has 60 atoms, and its images lie 11.7 Å apart. There, at one mean-value k-point, away from Γ, VASP relaxed 60 defect structures with PBEsol, and then, with r²SCAN+rVV10, each defect's best at each charge that it held. A relaxation stops, often at its first step in the second functional, once it is predicted to gain under 4 meV more in the first or 8 meV in the second, and that gain is counted. One that runs out of steps may have up to 50 meV left. The size correction (after Kumagai and Oba) uses a static permittivity of 22 to 23 by axis, from our DFT code's perturbation theory with r²SCAN. That functional gives this crystal a direct gap of only 0.26 eV, so the permittivity is a rough one, from a coarse k-mesh that avoids the points of high symmetry.", "Aligned by the mean electrostatic potential, HSE06's valence-band top lies 0.14 eV below r²SCAN+rVV10's, and its conduction-band bottom 0.22 eV above r²SCAN+rVV10's, whose gap is 0.24 eV with the supercell's settings. Spin–orbit coupling is left out, and may narrow that gap by up to a few tenths of an eV. The chemical potentials are bounded by the crystal's competing phases, calculated in our DFT code with r²SCAN+rVV10 at 0 K. Any lower form of its own formula is ignored.", "With r²SCAN+rVV10, VASP also relaxed the defects that come within 0.2 eV of setting a limit in a larger supercell, of 120 atoms whose images lie 16.0 Å apart, and corrected them likewise. That changed their energies by +0.07 eV for interstitial Sc (3+) and +0.02 eV for the Sc vacancy (3−). The results include those changes, while the structures and the other defects' energies are the first cell's. The first cell alone gave a p-type limit of −0.31 eV and an n-type limit of −0.63 eV. In our tests, doubling the cell once more moved such defects' pinning levels by 0.03 eV on average, either way, and by 0.16 at most.", "p-type limit: −0.33 eV, counted from the valence-band top into the gap, and so inside the band. Only with the Fermi level there would interstitial Sc (3+) cost nothing. This is in the growth that favours p-type doping most, with chemical potentials, counted from the elements at 0 K, of −3.60 eV for Sc and 0.00 eV for Te, in equilibrium with elemental Te.", "In that growth, with the Fermi level at the valence-band top, the formation energies, in the order in which the donors would pin it, are 1.00 eV for interstitial Sc (3+), 0.69 eV for Te on Sc (+), 1.47 eV for interstitial Sc (2+, spin 1/2), 4.79 eV for Sc on Te (5+) and 2.44 eV for the Te vacancy (2+). Interstitial Sc (3+) has 6 Te at 2.91 Å.", "n-type limit: −0.63 eV, counted from the conduction-band bottom into the gap, and so inside the band. Only with the Fermi level there would the Sc vacancy (3−) cost nothing. This is in the growth that favours n-type doping most, with chemical potentials, counted from the elements at 0 K, of −1.72 eV for Sc and −1.26 eV for Te, in equilibrium with solid Sc₃Te₄ (structure by analogy). The limit depends on how stable solid Sc₃Te₄ really is, for which only a predicted structure was used.", "In that growth, with the Fermi level at the conduction-band bottom, the formation energies, in the order in which the acceptors would pin it, are 1.90 eV for the Sc vacancy (3−), 4.64 eV for Te on Sc (3−), 3.94 eV for interstitial Te (2−), 4.69 eV for Te on Sc (2−, spin 1/2) and 4.79 eV for Te on Sc (−). Around the Sc vacancy (3−), its 6 nearest Te (at first 2.91 Å away) move by under 0.05 Å on average.", "Te on Sc (3+) and Te on Sc (2+) are left out, since each doesn't hold that charge here, and takes electrons from the valence band or from distant atoms. Sc on Te (+), Sc on Te (3+), Sc on Te (2+), the Te vacancy (2−), the Te vacancy (−), interstitial Te (−), Te on Sc (5−), Te on Sc (4−) and Sc on Te (−) are left out, since each doesn't hold that charge here, and gives electrons to the conduction band or to distant atoms. Whether a defect holds a charge was tested only in PBEsol or r²SCAN, so a state that is left out might be held with the Fermi level between r²SCAN's band edge and HSE06's. Both limits lie beyond r²SCAN's own band edges, so such a state could pin the Fermi level sooner. A hole or an electron in a wide orbital that is made of a band's own states is taken to move with that band's edge from r²SCAN to HSE06. The formation energies above include that change, which is 0.22 eV for interstitial Sc (2+, spin 1/2).", "Another form of this crystal is 1 meV per atom lower, so this one may be unstable to a distortion that this supercell can't hold.", "The remaining notes are on the crystal's structure and ground state.", "In r²SCAN+rVV10, a gap as narrow as this crystal's is often half the real one, or less."]}, "run_times": {"this_property": ["Our DFT code, r²SCAN single point (20 atoms, 25 k-points): 12 s on 4 vCPUs (AMD EPYC).", "Our DFT code, r²SCAN single point (20 atoms, 96 k-points): 12 s on 16 vCPUs (AMD EPYC).", "Our DFT code, r²SCAN single point with band energies, 2 runs (20 atoms, 48 k-points): 14 s (bands at 18 k-points) and 26 s (bands at 63 k-points) on 16 vCPUs (AMD EPYC).", "Our DFT code, HSE06 single point with band energies, 2 runs (20 atoms, 32 k-points): 2.6 min (bands at 4 k-points) and 3.7 min (bands at 1 k-point) on 32 vCPUs (AMD EPYC).", "Our DFT code, r²SCAN single point with band energies (20 atoms, 32 k-points, bands at 4 k-points): 3 s on one H100 GPU.", "Our DFT code, r²SCAN DFPT permittivity and Born charges with their ground state (20 atoms, 15 k-points): 76 s on one H100 GPU.", "Our DFT code, r²SCAN DFPT Γ-point phonons with their ground state (20 atoms, 15 k-points): 39 min on 16 vCPUs (AMD EPYC).", "pydefect, finite-size charge corrections, 73 runs: 2 to 4 s each on 4 vCPUs (Intel Xeon), summing to 2.5 min.", "Its runs, timed or not, include those on the perfect crystal, and any on an element, but not those behind its hull of competing phases."]}}